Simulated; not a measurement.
{"series": "Guests making the same hops into vacancies of amorphous Zr₄₁Si₁₁N₄₈, in which only the guest changes", "guest": "Ag", "host": "amorphous Zr₄₁Si₁₁N₄₈", "what": "One Ag atom on a site of Zr, hopping into a vacancy of that site's element beside it. A real glass needn't diffuse by vacancies, which can close up, above all when it's warm.", "method": "Plane-wave PAW DFT in our DFT code, in neutral cells at the host's own lattice, with a Gaussian smearing of 0.1 eV and no vibrational terms. r²SCAN relaxed the atoms to about 0.025 eV/Å, and ran climbing-image elastic bands to 0.06, at the one k-point (¼, ¼, ¼) and without the program's default test that a top has only one unstable direction. Its energies are single points with a search for lower electronic states, on a shifted 2×2×2 mesh, with a smooth cutoff centred on 510 eV, and are extrapolated to no smearing. PBEsol and RPBE have the same structures, scaled to the host's volume in that functional, with no relaxation or search of their own, so a very low barrier can come out negative. They start from r²SCAN's state, or for a foreign guest from V to Ni afresh, with a moment on it.", "search": "The learned potential PET-MAD-S 1.6 tried 24 random vacancies, each with up to three of its nearest like atoms. 19 stayed open at both ends of a hop with a barrier, and each took its easiest such hop. r²SCAN ran 11 of them for the host's own atom, and these are among those that it confirmed. So they aren't a fair sample of all its sites, and probably favour that atom over a guest. A guest starts from that atom's band. The potential also relaxed three bowed paths for it, and r²SCAN ran the lowest that went another way, if that was about as low. Other neighbours' hops, and the vacancy's way back round the guest, weren't tried.", "definitions": "The substitution energy is that of exchanging a host atom for the guest, with both elements as reservoirs. It and the binding count from any lower state to which the host relaxed once its atom was put back (host_settled_by_eV). A vacancy's formation energy is against its own element too. The binding is positive where the guest makes the vacancy cheaper to form. The barrier is the path's top over its start. The activation over the host's own atom is the guest's barrier, less that atom's on the same hop and less the binding. An element's reference is its crystal, relaxed in each functional: face-centred cubic Ag; hexagonal close-packed Zr. A rate is (kT/h) exp(−barrier/kT), with that prefactor assumed, for a guest that is already at the start. It ignores the hop back, and so is no rate of diffusion. Neighbours lie within 0.45 Å of the sum of the two covalent radii. Charges and volumes are Bader's, and are null where the program warned of unstable basins at or beside the guest, and for Be, whose charges proved erratic. Moments are Hirshfeld's, and in a host that is otherwise no magnet a small one on the cell alone may be an artefact. atoms_near lists those within 3.6 Å of the guest, by their x, y and z from it in Å. band is at the one k-point, and gives each image's distance of the guest from its start in Å, and its energy in eV. Of the other bands, an unfinished one was usually stopped as too high, so its top is no saddle, and one to no well ends under 0.05 eV below its top. band's_warnings are the program's own codes. estimated_change_at_a_relaxed_volume_eV comes from the pressures and the bulk modulus, and isn't included in any value.", "lab_check": "This sort of host hasn't been checked. In metallic glasses, changes between guests in the main method's mean activation over the host's own atom missed those in measured activation energies of diffusion by 105% of their size.", "known_errors": "Sites differ, and one guest's barriers in one host scatter by a median 60% of their mean. A missed path leaves a barrier too high. Twice as many bowed paths from another seed moved 48 barriers by a mean of 0.000 eV (0.0% of their mean size). Going from the one k-point to the mesh moved 1309 barriers of voids and vacancies by a mean of 0.05 eV (5% of their mean size), and a 3×3×3 mesh then moved 16 voids' barriers by a mean of 0.02 eV (1% of their mean size). VASP's r²SCAN, on the same structures, differed from 23 barriers by a mean of 0.005 eV (0.5% of their mean size). The test of a top's order left 13 voids' barriers unchanged, 12 of them in metallic glasses. Three more, in trial cells of nitrides, gave no comparison, as the repeat found a lower start. No larger cell was tried.", "the_host": {"cells": "3 periodic cells with no surface, chosen from four or five for a low energy and no strong Bragg peak, though so small a cell can be partly ordered or demixed. Learned potentials quenched them from the melt (NEP89, under 1 GPa, at about 100 and 500 K/ps; PET-MAD-S 1.6 at about 200 K/ps), with springs to keep hot anions from pairing. The learned PET-MAD-S 1.6 annealed each briefly and kept whichever of 430 or more local disturbances, swaps of unlike atoms among them, lowered it, and r²SCAN relaxed it to about zero stress. Such a glass can still settle further, and a deposited film can be more porous, less pure or crystalline.", "atoms_in_a_cell": {"N": 54, "Si": 12, "Zr": 46}, "in_r²SCAN_without_spin": {"density_g_cm3": 5.44, "one_cell's_rough_bulk_modulus_GPa": 140, "states_at_the_Fermi_level_per_eV_and_atom": 0.15}}, "over_the_hops": {"on_Zr_sites": {"substitution_energy_eV": {"count": 4, "mean": {"r²SCAN": 3.89, "PBEsol": 4.04, "RPBE": 3.61}, "r²SCAN's_range": [2.33, 5.16], "r²SCAN's_standard_error": 0.6, "methods'_agreement_beyond_0.05_eV": {"on_each_member's_sign": {"agree": 4, "disagree": 0}, "on_each_pair's_order": {"agree": 6, "disagree": 0}}}, "activation_over_the_host's_own_atom_eV": {"count": 3, "mean": {"r²SCAN": -0.82, "PBEsol": -0.92, "RPBE": -0.91}, "r²SCAN's_range": [-1.9, 0.82], "r²SCAN's_standard_error": 0.83, "methods'_agreement_beyond_0.05_eV": {"on_each_member's_sign": {"agree": 3, "disagree": 0}, "on_each_pair's_order": {"agree": 3, "disagree": 0}}}}}, "hops": [{"hop": 1, "cell": 1, "between_sites_of": "Zr", "substitution_energy_eV": {"r²SCAN": 3.7, "PBEsol": 3.75, "RPBE": 3.43}, "activation_over_the_host's_own_atom_eV": {"r²SCAN": -1.9, "PBEsol": -2.05, "RPBE": -1.93}, "barrier_of_the_host's_own_atom_eV": {"r²SCAN": 2.61, "PBEsol": 2.78, "RPBE": 2.51}, "vacancy's_formation_energy_with_no_guest_eV": {"r²SCAN": 1.91, "PBEsol": 2.04, "RPBE": 1.53}, "in_r²SCAN": {"with_no_vacancy": {"distance_from_the_site_Å": 0.6, "neighbours": {"N": {"count": 3, "shortest_Å": 2.2, "mean_Å": 2.33}, "Si": {"count": 1, "shortest_Å": 2.51, "mean_Å": 2.51}, "Zr": {"count": 7, "shortest_Å": 2.97, "mean_Å": 3.24}}, "charge_e": 0.11, "volume_Å³": 19.4, "moment_μB": 0.0}, "at_the_start": {"neighbours": {"N": {"count": 2, "shortest_Å": 2.18, "mean_Å": 2.39}, "Si": {"count": 1, "shortest_Å": 2.47, "mean_Å": 2.47}, "Zr": {"count": 6, "shortest_Å": 2.96, "mean_Å": 3.31}}, "charge_e": 0.1, "volume_Å³": 21.7, "moment_μB": 0.0, "cell's_moment_μB": 0.5, "atoms_near": "N 1.60 1.41 -0.48; Si -1.63 -1.82 -0.39; N -2.09 1.08 1.08; N -0.33 -1.09 2.57; N 1.48 -2.52 0.27; Zr -0.76 -0.46 -2.82; Zr -3.12 0.58 -0.65; Zr 2.66 0.50 -1.90; Zr -1.33 0.77 2.97; Zr 2.51 2.08 1.15; N 1.36 -0.46 -3.25; Zr 0.26 -3.05 1.86"}, "at_the_top": {"neighbours": {"N": {"count": 2, "shortest_Å": 2.07, "mean_Å": 2.12}, "Zr": {"count": 6, "shortest_Å": 3.01, "mean_Å": 3.32}}, "charge_e": 0.25, "volume_Å³": 22.2, "moment_μB": 0.0, "atoms_near": "N 1.92 0.47 -0.62; N -1.86 -0.07 1.10; Zr -2.89 -0.51 -0.67; Si 0.01 2.31 2.01; Si -1.25 -2.81 -0.41; Zr -1.07 -0.31 3.00; Zr 2.85 0.96 1.12; Zr -0.49 -1.53 -2.79; N -0.08 -2.19 2.62; Zr 2.96 -0.59 -1.95"}, "moving_most_across_the_top": "the guest", "at_the_end": {"neighbours": {"N": {"count": 1, "shortest_Å": 2.36, "mean_Å": 2.36}, "Si": {"count": 2, "shortest_Å": 2.63, "mean_Å": 2.66}, "Zr": {"count": 5, "shortest_Å": 3.07, "mean_Å": 3.24}}, "charge_e": -0.23, "volume_Å³": 22.6, "moment_μB": 0.0, "cell's_moment_μB": 0.5}, "jump_Å": 2.53, "neighbours_left_behind": 6, "other_atoms_that_moved_over_1_Å": [], "band": [[0.0, 0.0], [0.3, 0.03], [0.8, 0.2], [1.1, 0.23], [1.3, 0.22], [2.0, 0.11], [2.4, -0.06], [2.5, -0.09]], "moved_with_spin": false, "rise_in_the_cell's_pressure_from_start_to_top_GPa": -0.03, "estimated_change_at_a_relaxed_volume_eV": {"barrier": 0.0}}}, {"hop": 2, "cell": 2, "between_sites_of": "Zr", "doubts": ["At the start, the guest lies over 1 Å from its place in the hop of the host's own atom.", "Some of these results are doubtful; see the notes after them."], "substitution_energy_eV": {"r²SCAN": 4.36, "PBEsol": 4.66, "RPBE": 4.15}, "activation_over_the_host's_own_atom_eV": {"r²SCAN": -1.37, "PBEsol": -1.52, "RPBE": -1.43}, "barrier_of_the_host's_own_atom_eV": {"r²SCAN": 2.05, "PBEsol": 2.2, "RPBE": 1.78}, "vacancy's_formation_energy_with_no_guest_eV": {"r²SCAN": 2.21, "PBEsol": 2.77, "RPBE": 2.02}, "in_r²SCAN": {"with_no_vacancy": {"distance_from_the_site_Å": 0.9, "neighbours": {"N": {"count": 3, "shortest_Å": 2.28, "mean_Å": 2.31}, "Si": {"count": 1, "shortest_Å": 2.43, "mean_Å": 2.43}, "Zr": {"count": 6, "shortest_Å": 2.87, "mean_Å": 3.13}}, "charge_e": 0.12, "volume_Å³": 17.7, "moment_μB": 0.0}, "at_the_start": {"neighbours": {"N": {"count": 2, "shortest_Å": 2.13, "mean_Å": 2.2}, "Si": {"count": 1, "shortest_Å": 2.35, "mean_Å": 2.35}, "Zr": {"count": 6, "shortest_Å": 3.09, "mean_Å": 3.34}}, "charge_e": 0.09, "volume_Å³": 21.0, "moment_μB": 0.0, "cell's_moment_μB": 0.8, "atoms_near": "N 0.62 0.04 2.04; N 1.79 -0.73 -1.20; Si -1.59 -0.37 -1.69; N -0.93 2.65 -0.21; Zr -2.65 1.58 0.17; Zr -0.24 1.82 2.57; Zr 0.85 -2.38 -2.04; N 2.82 1.45 1.10; Zr 2.64 -0.45 2.09; N 1.68 2.23 -1.94; Zr -0.46 2.68 -2.23"}, "at_the_top": {"neighbours": {"N": {"count": 1, "shortest_Å": 2.12, "mean_Å": 2.12}, "Si": {"count": 1, "shortest_Å": 2.39, "mean_Å": 2.39}, "Zr": {"count": 6, "shortest_Å": 3.12, "mean_Å": 3.33}}, "charge_e": 0.03, "volume_Å³": 21.4, "moment_μB": 0.0, "cell's_moment_μB": 0.8, "atoms_near": "N 0.96 0.86 1.68; Si -1.18 0.55 -2.00; N 2.13 0.10 -1.52; Zr 1.25 -1.56 -2.40; Zr -1.76 -2.15 -1.67; Si -3.05 -0.84 0.82; Zr 0.34 -0.41 3.24; Zr -2.29 2.44 -0.14; N 0.21 -3.12 -1.21; N 0.17 -2.36 2.38; Zr 0.16 2.70 2.15; Zr 3.01 0.49 1.75; N -0.51 3.46 -0.47"}, "moving_most_across_the_top": "the guest", "at_the_end": {"neighbours": {"N": {"count": 1, "shortest_Å": 2.22, "mean_Å": 2.22}, "Si": {"count": 2, "shortest_Å": 2.55, "mean_Å": 2.57}, "Zr": {"count": 6, "shortest_Å": 2.99, "mean_Å": 3.27}}, "charge_e": -0.12, "volume_Å³": 21.1, "moment_μB": 0.0, "cell's_moment_μB": 0.8}, "jump_Å": 1.76, "neighbours_left_behind": 4, "other_atoms_that_moved_over_1_Å": [], "band": [[0.0, 0.0], [0.2, 0.01], [0.4, 0.04], [0.6, 0.07], [0.8, 0.09], [1.0, 0.1], [1.2, 0.08], [1.4, 0.05], [1.6, -0.03], [1.8, -0.04]], "other_bands'_tops_eV": ["0.10"], "moved_with_spin": false, "rise_in_the_cell's_pressure_from_start_to_top_GPa": -0.2, "estimated_change_at_a_relaxed_volume_eV": {"barrier": 0.01}}, "notes_on_the_results": {"doubts": ["At the end, the guest lies over 1 Å from its place in the hop of the host's own atom."]}}, {"hop": 3, "cell": 2, "between_sites_of": "Zr", "left_the_site": "With no vacancy beside it, the guest slid 1.9 Å off the site.", "doubts": ["At the start, the guest lies over 1 Å from its place in the hop of the host's own atom.", "Some of these results are doubtful; see the notes after them."], "substitution_energy_eV": {"r²SCAN": 2.33, "PBEsol": 2.63, "RPBE": 2.24}, "activation_over_the_host's_own_atom_eV": {"r²SCAN": 0.82, "PBEsol": 0.82, "RPBE": 0.64}, "barrier_of_the_host's_own_atom_eV": {"r²SCAN": 0.39, "PBEsol": 0.32, "RPBE": 0.45}, "vacancy's_formation_energy_with_no_guest_eV": {"r²SCAN": 4.47, "PBEsol": 4.95, "RPBE": 3.87}, "in_r²SCAN": {"with_no_vacancy": {"distance_from_the_site_Å": 1.9, "neighbours": {"N": {"count": 1, "shortest_Å": 2.35, "mean_Å": 2.35}, "Si": {"count": 2, "shortest_Å": 2.53, "mean_Å": 2.57}, "Zr": {"count": 6, "shortest_Å": 2.94, "mean_Å": 3.19}}, "charge_e": -0.26, "volume_Å³": 20.9, "moment_μB": 0.0}, "at_the_start": {"neighbours": {"N": {"count": 2, "shortest_Å": 2.16, "mean_Å": 2.35}, "Si": {"count": 2, "shortest_Å": 2.54, "mean_Å": 2.63}, "Zr": {"count": 4, "shortest_Å": 2.96, "mean_Å": 3.15}}, "charge_e": null, "moment_μB": 0.0, "atoms_near": "N 0.24 -1.20 1.78; Si -0.22 0.97 -2.34; N 1.67 1.58 1.09; Si -2.73 0.00 0.15; Zr -0.62 -2.08 -2.02; Zr 0.90 0.42 2.82; N -2.50 1.45 0.98; Zr 2.05 2.23 -0.95; Si -2.51 0.40 -2.07; Zr -1.61 3.03 -0.63; N 1.43 -2.65 -1.93"}, "at_the_top": {"neighbours": {"N": {"count": 3, "shortest_Å": 2.09, "mean_Å": 2.25}, "Zr": {"count": 5, "shortest_Å": 2.95, "mean_Å": 3.13}}, "charge_e": 0.4, "volume_Å³": 20.1, "moment_μB": 0.0, "atoms_near": "N -0.67 1.39 1.41; N 1.65 -1.51 -0.11; N 0.69 -0.03 -2.31; N -2.59 -0.34 -1.19; Zr 2.39 -0.46 1.66; Zr -1.42 0.60 -2.57; Zr -0.77 0.09 2.97; N -2.10 -1.34 1.97; Zr 2.86 -0.47 -1.49; Zr 0.66 -3.23 -0.71; N -1.36 -3.05 -0.66; N 3.25 1.11 0.08"}, "moving_most_across_the_top": "Si, 4.6 Å from the guest", "at_the_end": {"neighbours": {"N": {"count": 3, "shortest_Å": 2.11, "mean_Å": 2.27}, "Zr": {"count": 5, "shortest_Å": 2.92, "mean_Å": 3.12}}, "charge_e": 0.38, "volume_Å³": 20.1, "moment_μB": 0.0}, "jump_Å": 2.68, "neighbours_left_behind": 6, "other_atoms_that_moved_over_1_Å": [], "band": [[0.0, 0.0], [1.0, 0.14], [2.2, 0.25], [2.3, -0.39], [2.6, -0.39], [2.4, -0.38], [2.7, 0.39], [2.7, 0.32]], "band's_warnings": ["neb_end_point"], "other_bands'_tops_eV": ["0.45"], "moved_with_spin": false, "rise_in_the_cell's_pressure_from_start_to_top_GPa": -0.08, "estimated_change_at_a_relaxed_volume_eV": {"barrier": 0.01}}, "notes_on_the_results": {"doubts": ["Between its ends the band dips 0.4 eV below both, so the barrier isn't that of leaving the lowest state on the way.", "At the end, a host atom lies over 1 Å from its place in the hop of the host's own atom."]}}, {"hop": 4, "cell": 3, "between_sites_of": "Zr", "no_binding": "The guest's places with and without the vacancy are 1.2 Å apart, so the difference between two sites might count as binding.", "doubts": ["Some of these results are doubtful; see the notes after them."], "substitution_energy_eV": {"r²SCAN": 5.16, "PBEsol": 5.12, "RPBE": 4.63}, "barrier_of_the_host's_own_atom_eV": {"r²SCAN": 2.83, "PBEsol": 2.83, "RPBE": 2.58}, "vacancy's_formation_energy_with_no_guest_eV": {"r²SCAN": 5.22, "PBEsol": 5.4, "RPBE": 4.23}, "in_r²SCAN": {"with_no_vacancy": {"distance_from_the_site_Å": 0.6, "neighbours": {"N": {"count": 3, "shortest_Å": 2.12, "mean_Å": 2.22}, "Zr": {"count": 7, "shortest_Å": 3.1, "mean_Å": 3.39}}, "charge_e": 0.44, "volume_Å³": 20.7, "moment_μB": 0.0}, "at_the_start": {"neighbours": {"N": {"count": 3, "shortest_Å": 2.15, "mean_Å": 2.17}, "Zr": {"count": 4, "shortest_Å": 3.04, "mean_Å": 3.22}}, "charge_e": 0.5, "volume_Å³": 20.2, "moment_μB": 0.0, "atoms_near": "N 0.97 0.66 1.80; N -1.48 -1.13 1.10; N 1.25 0.35 -1.77; N -1.34 -1.61 -2.18; N 1.89 -2.16 0.95; Zr -0.62 0.34 -2.96; Zr -2.52 -1.70 -0.42; Zr 2.20 2.19 -1.33; Zr 1.75 -0.97 2.75; N -2.40 2.63 0.35"}, "at_the_top": {"neighbours": {"N": {"count": 3, "shortest_Å": 2.15, "mean_Å": 2.18}, "Zr": {"count": 4, "shortest_Å": 3.04, "mean_Å": 3.24}}, "charge_e": 0.49, "volume_Å³": 20.5, "moment_μB": 0.0, "cell's_moment_μB": 0.8, "atoms_near": "N 0.98 0.61 1.82; N -1.45 -1.20 1.09; N 1.22 0.40 -1.79; Zr -0.60 0.30 -2.97; N -1.33 -1.70 -2.18; N 1.87 -2.26 0.97; Zr -2.51 -1.75 -0.42; Zr 2.21 2.22 -1.38; Zr 1.76 -1.02 2.75; N -2.43 2.47 0.55"}, "moving_most_across_the_top": "Si, 6.0 Å from the guest", "at_the_end": {"neighbours": {"N": {"count": 4, "shortest_Å": 2.24, "mean_Å": 2.35}, "Zr": {"count": 4, "shortest_Å": 3.22, "mean_Å": 3.38}}, "charge_e": 0.6, "volume_Å³": 18.1, "moment_μB": 0.0, "cell's_moment_μB": 0.7}, "jump_Å": 2.9, "neighbours_left_behind": 4, "other_atoms_that_moved_over_1_Å": ["Si 1.6"], "band": [[0.0, 0.0], [0.1, 0.09], [0.1, 0.18], [0.1, -0.05], [0.1, -0.62], [0.4, -0.6], [1.1, -0.51], [1.7, -0.63], [2.1, -0.55], [2.7, -0.5], [2.9, -0.52]], "band's_warnings": ["neb_end_point"], "moved_with_spin": false, "rise_in_the_cell's_pressure_from_start_to_top_GPa": 0.26, "estimated_change_at_a_relaxed_volume_eV": {"barrier": -0.04}}, "notes_on_the_results": {"doubts": ["The motion across the top is chiefly that of other atoms, so the barrier of the hopping atom's own step may differ.", "At the end, a host atom lies over 1 Å from its place in the hop of the host's own atom."]}}], "run_times": ["r²SCAN relaxations and elastic bands in our DFT code, for a hop into a vacancy, 4 runs (111 atoms): 23 to 46 s each on one H200.", "searches for lower electronic states, and single points in r²SCAN, PBEsol and RPBE, in our DFT code, 7 runs (111 to 112 atoms): 25 to 129 s each on one H200.", "a search for paths on the learned potential PET-MAD-S 1.6, 4 runs (111 atoms): 403 to 931 s each on 4 vCPUs (AMD EPYC, Intel Xeon).", "r²SCAN relaxations and elastic bands in our DFT code, for a hop into a vacancy, 4 runs (111 atoms): 27 to 90 s each on one H100.", "searches for lower electronic states, and single points in r²SCAN, PBEsol and RPBE, in our DFT code, 8 runs (111 to 112 atoms): 29 to 130 s each on one H100.", "r²SCAN relaxations in our DFT code, of a guest on the host's site, 4 runs (112 atoms): 148 to 465 s each on 8 vCPUs (AMD EPYC, Intel Xeon).", "r²SCAN relaxation of an element's crystal in our DFT code, 2 runs (1 to 2 atoms): 8 to 12 s each on 8 vCPUs (AMD EPYC).", "PBEsol relaxation of an element's crystal in our DFT code, 2 runs (1 to 2 atoms): 6 to 8 s each on 8 vCPUs (AMD EPYC).", "RPBE relaxation of an element's crystal in our DFT code, 2 runs (1 to 2 atoms): 7 to 9 s each on 8 vCPUs (AMD EPYC)."]}